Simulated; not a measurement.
{"material": "amorphous Be₀.₅Hf₀.₅O₀.₉₁N₀.₃₉ on Si", "family": "amorphous insulators on silicon, germanium and other cubic channels", "design": {"channel": "Si", "host": "Hf", "guest": "Be", "share": 0.5, "nitrogen": 0.3}, "what": "one periodic stack of amorphous Be₀.₅Hf₀.₅O₀.₉₁N₀.₃₉ and Si(001), with two interfaces", "formula": "Be30Hf30N28O64Si88", "method": "A stack is periodic, with two abrupt interfaces on Si(001), and has no native oxide, interlayer, hydrogen or fixed charge. The insulator has just enough extra anions to take the electrons of the faces' cut bonds. The insulator was melted and quenched between the faces by the learned potential PET-MAD, with every mass set to 25 u, under restraints that keep the channel whole, its back bonds free of anions, the anions apart and the film unpolarised. Then r²SCAN relaxed it for up to about eight steps at one k-point, with the channel's inner planes held, and lined up the two sides by the potentials at their atoms. The insulator's edges are medians over 6 cells of the glass alone, which PET-MAD quenched and r²SCAN relaxed. They are from PBE0 with 1/ε∞ of exact exchange, in one snapshot of PET-MAD's zero-point and 300 K vibrations. The channel's edges are HSE06's at r²SCAN's lattice, with the valence edge raised as spin–orbit coupling raises r²SCAN's. The code is our DFT code, but for the channel's lattice and spin–orbit shift and the glass's ε∞, which are VASP's.", "check_against_measurements": {"summary": "This method failed its check, against internal photoemission from one group on 12 channels and photoemission from seven groups on silicon. Between channels, a change in the insulator's conduction edge over the channel's valence edge was 0.68 eV off (root mean square), where 0.5 was allowed and predicting no change gives 0.70. A change of insulator was 0.69 eV off for electrons, against 0.64, and 0.87 for holes, against 0.92. Without silica, both were about twice as far off as predicting no change. Against internal photoemission, the conduction edges of insulators other than silica lay 0.5 eV too low on silicon, on average, and 0.5 eV too high on germanium. Barriers for holes were 0.7 eV too high on average, and Al₂O₃'s and HfO₂'s on silicon 0.9 to 2.3 eV too high. Nine of the alloy channels weren't compared, SiGe among them. The channel's gap, which the barrier for electrons subtracts, is unchecked, as are the density, the permittivity and the bonds.", "properties": {}}, "caveats": ["The potential feels no long-range field, and it sets where the ions near the interface end up, and so the interface's dipole. Melting eight pairs again in r²SCAN moved their mean barriers by up to 0.7 eV, and the standard errors leave that out.", "A stack has a gap if r²SCAN gives it over 0.3 eV at its one k-point. The others are averaged in, and the mean is unsound if they are the majority.", "By our own rule, a cell is partly crystallised if its cations' strongest Bragg peak is over half a perfect crystal's. Glassy ones have 0.15 to 0.4 of it, and some lie between.", "The hybrid's gaps of these glasses can miss those of real films by about 2 eV either way. Silica's is 9.9 eV against a measured 8.9 (Afanas'ev and Stesmans, 2000)."], "against_photoemission": "This very pair wasn't compared. In the check's Al₂Hf₂O₇ on Si, the insulator's conduction edge over the channel's valence edge is 0.76 eV below one group's measured value, and the barrier for holes is 1.77 eV above one group's measured value. In the check's HfO₂ on Si, the insulator's conduction edge over the channel's valence edge is 0.65 eV below the median of 3 series of measurements (whose values span 0.1 eV), and the barrier for holes is 1.12 eV above the median of 6 series of measurements (whose values span 0.6 eV). In the check's Hf₀.₇Si₀.₃O₂ on Si, the insulator's conduction edge over the channel's valence edge is 0.37 eV below the median of 2 series of measurements (whose values span 0.5 eV), and the barrier for holes is 1.20 eV above the median of 2 series of measurements (whose values span 0.6 eV). In the check's Hf₀.₉Si₀.₁O₂ on Si, the insulator's conduction edge over the channel's valence edge is 0.25 eV below one group's measured value, and the barrier for holes is 0.63 eV above one group's measured value. Nitrogen moves the valence edge, and this design may miss by another amount.", "this_stack": {"electron_barrier_ev": 1.691, "hole_barrier_ev": 1.976, "r2scan_gap_at_one_k_point_ev": 0.262}, "mean_of_all_stacks": {"electron_barrier_ev": 1.34, "hole_barrier_ev": 2.327, "percent_with_a_gap": 80.0}, "partly_crystallised": false, "strongest_bragg_peak_of_the_cations": 0.127, "mean_atom_of_the_channel_faces": {"bonds_to_insulator_anions": 1.875, "bonds_to_insulator_cations": 0.125, "bonds_along_the_face": 0.125, "share_with_under_four_bonds": 0.0}, "largest_force_left_ev_angstrom": 0.108, "quench_ps": 14.4, "structure_from_learned_potential": {"lattice_angstrom": [[10.88, 0.0, 0.0], [0.0, 10.88, 0.0], [0.0, 0.0, 30.917]], "sites_fractional": [["Si", 0.0046, 0.0011, 0.4303], ["Si", 0.2015, 0.2105, 0.4502], ["Si", 0.9733, 0.469, 0.4417], ["Si", 0.3042, 0.7925, 0.4475], ["Si", 0.477, 0.9557, 0.4375], ["Si", 0.7625, 0.2567, 0.4398], ["Si", 0.49, 0.4753, 0.4437], ["Si", 0.8037, 0.7969, 0.4422], ["Si", 0.1238, 0.3656, 0.3995], ["Si", 0.3668, 0.1189, 0.4026], ["Si", 0.1437, 0.8687, 0.397], ["Si", 0.3801, 0.6257, 0.4012], ["Si", 0.6193, 0.3661, 0.396], ["Si", 0.8726, 0.1267, 0.3911], ["Si", 0.6332, 0.8678, 0.3947], ["Si", 0.8808, 0.6283, 0.3992], ["Si", 0.0019, 0.2526, 0.3508], ["Si", 0.2531, 0.0014, 0.3522], ["Si", 0.0063, 0.7486, 0.3535], ["Si", 0.2495, 0.5005, 0.356], ["Si", 0.4923, 0.2424, 0.3539], ["Si", 0.7468, 0.9994, 0.3503], ["Si", 0.5015, 0.7441, 0.3527], ["Si", 0.7477, 0.5022, 0.3545], ["Si", 0.125, 0.125, 0.3079], ["Si", 0.375, 0.375, 0.3079], ["Si", 0.125, 0.625, 0.3079], ["Si", 0.375, 0.875, 0.3079], ["Si", 0.625, 0.125, 0.3079], ["Si", 0.875, 0.375, 0.3079], ["Si", 0.625, 0.625, 0.3079], ["Si", 0.875, 0.875, 0.3079], ["Si", 0.0, 0.0, 0.2639], ["Si", 0.25, 0.25, 0.2639], ["Si", 0.0, 0.5, 0.2639], ["Si", 0.25, 0.75, 0.2639], ["Si", 0.5, 0.0, 0.2639], ["Si", 0.75, 0.25, 0.2639], ["Si", 0.5, 0.5, 0.2639], ["Si", 0.75, 0.75, 0.2639], ["Si", 0.125, 0.375, 0.2199], ["Si", 0.375, 0.125, 0.2199], ["Si", 0.125, 0.875, 0.2199], ["Si", 0.375, 0.625, 0.2199], ["Si", 0.625, 0.375, 0.2199], ["Si", 0.875, 0.125, 0.2199], ["Si", 0.625, 0.875, 0.2199], ["Si", 0.875, 0.625, 0.2199], ["Si", 0.0, 0.25, 0.176], ["Si", 0.25, 0.0, 0.176], ["Si", 0.0, 0.75, 0.176], ["Si", 0.25, 0.5, 0.176], ["Si", 0.5, 0.25, 0.176], ["Si", 0.75, 0.0, 0.176], ["Si", 0.5, 0.75, 0.176], ["Si", 0.75, 0.5, 0.176], ["Si", 0.125, 0.125, 0.132], ["Si", 0.375, 0.375, 0.132], ["Si", 0.125, 0.625, 0.132], ["Si", 0.375, 0.875, 0.132], ["Si", 0.625, 0.125, 0.132], ["Si", 0.875, 0.375, 0.132], ["Si", 0.625, 0.625, 0.132], ["Si", 0.875, 0.875, 0.132], ["Si", 0.0047, 0.0009, 0.0864], ["Si", 0.2445, 0.2526, 0.0883], ["Si", 0.0013, 0.4983, 0.0859], ["Si", 0.2494, 0.7514, 0.0856], ["Si", 0.4958, 0.0052, 0.0894], ["Si", 0.7461, 0.2523, 0.0889], ["Si", 0.5042, 0.5031, 0.0844], ["Si", 0.7499, 0.7462, 0.089], ["Si", 0.1231, 0.368, 0.0394], ["Si", 0.3639, 0.1245, 0.0459], ["Si", 0.1318, 0.8809, 0.0395], ["Si", 0.3775, 0.6324, 0.0393], ["Si", 0.6334, 0.3735, 0.0401], ["Si", 0.8663, 0.1247, 0.0466], ["Si", 0.6175, 0.8721, 0.0495], ["Si", 0.8711, 0.6232, 0.0432], ["Si", 0.963, 0.2584, 0.9977], ["Si", 0.269, 0.9985, 0.9915], ["Si", 0.9825, 0.7666, 0.002], ["Si", 0.2844, 0.4739, 0.9987], ["Si", 0.4817, 0.2561, 0.0045], ["Si", 0.7679, 0.965, 0.0074], ["Si", 0.4793, 0.7912, 0.9987], ["Si", 0.7764, 0.48, 0.9937], ["O", 0.2684, 0.0115, 0.6155], ["O", 0.2099, 0.0598, 0.9468], ["O", 0.4661, 0.082, 0.8904], ["O", 0.7169, 0.5436, 0.9507], ["Hf", 0.2365, 0.0658, 0.7708], ["Hf", 0.1697, 0.9428, 0.8692], ["Hf", 0.1588, 0.5951, 0.8468], ["N", 0.207, 0.9161, 0.7317], ["O", 0.1645, 0.4762, 0.6137], ["Be", 0.4872, 0.069, 0.7214], ["N", 0.216, 0.253, 0.5022], ["O", 0.191, 0.7504, 0.8824], ["N", 0.7412, 0.3851, 0.8332], ["Hf", 0.1146, 0.2941, 0.848], ["O", 0.9877, 0.1555, 0.9571], ["O", 0.3544, 0.3959, 0.5608], ["Be", 0.3351, 0.8658, 0.703], ["N", 0.7128, 0.9763, 0.5414], ["Hf", 0.8026, 0.7231, 0.7509], ["O", 0.4673, 0.8881, 0.5937], ["Hf", 0.7563, 0.1401, 0.6613], ["N", 0.4967, 0.3247, 0.823], ["O", 0.2568, 0.444, 0.858], ["Hf", 0.728, 0.057, 0.7679], ["N", 0.8818, 0.8771, 0.9825], ["Hf", 0.0439, 0.4802, 0.9425], ["O", 0.7863, 0.8919, 0.7905], ["Hf", 0.3348, 0.6205, 0.7419], ["Hf", 0.0477, 0.3291, 0.6419], ["Be", 0.4784, 0.4482, 0.584], ["Hf", 0.8883, 0.8511, 0.8441], ["N", 0.7527, 0.7664, 0.4923], ["Be", 0.5276, 0.2175, 0.6126], ["O", 0.4851, 0.506, 0.6404], ["O", 0.198, 0.5906, 0.6991], ["Be", 0.9479, 0.1668, 0.7474], ["Be", 0.7955, 0.3221, 0.7888], ["O", 0.7204, 0.608, 0.7019], ["N", 0.0083, 0.5788, 0.8886], ["O", 0.2197, 0.756, 0.5793], ["O", 0.8164, 0.9924, 0.8766], ["O", 0.453, 0.9569, 0.6886], ["O", 0.3967, 0.2098, 0.6367], ["O", 0.6185, 0.1041, 0.6193], ["O", 0.4497, 0.5187, 0.774], ["Be", 0.5398, 0.6236, 0.6188], ["O", 0.0896, 0.1702, 0.7561], ["N", 0.1638, 0.2421, 0.5933], ["O", 0.7897, 0.9587, 0.6495], ["Hf", 0.6549, 0.6251, 0.523], ["O", 0.6416, 0.1256, 0.8217], ["Hf", 0.9089, 0.6393, 0.5879], ["O", 0.6788, 0.3435, 0.6667], ["Hf", 0.4016, 0.7554, 0.5514], ["O", 0.7375, 0.3636, 0.7451], ["N", 0.506, 0.6032, 0.5675], ["O", 0.5668, 0.9965, 0.4788], ["Hf", 0.6498, 0.6709, 0.9115], ["N", 0.9625, 0.8377, 0.7173], ["Be", 0.6321, 0.2997, 0.7178], ["Hf", 0.7847, 0.362, 0.5906], ["N", 0.8981, 0.3898, 0.9753], ["N", 0.9501, 0.6926, 0.8019], ["Hf", 0.6572, 0.9134, 0.603], ["Be", 0.0887, 0.923, 0.7004], ["Be", 0.1155, 0.1697, 0.927], ["N", 0.8028, 0.5174, 0.547], ["N", 0.023, 0.4374, 0.8135], ["Be", 0.5427, 0.4125, 0.6697], ["O", 0.4213, 0.772, 0.733], ["Be", 0.6382, 0.8801, 0.5054], ["Hf", 0.5049, 0.9963, 0.8344], ["N", 0.9097, 0.9094, 0.4601], ["O", 0.317, 0.9779, 0.8263], ["Hf", 0.3916, 0.3246, 0.7666], ["Be", 0.3292, 0.2101, 0.683], ["Be", 0.2625, 0.3931, 0.9118], ["N", 0.1978, 0.6507, 0.784], ["Hf", 0.0841, 0.8038, 0.7703], ["O", 0.2393, 0.5043, 0.9484], ["O", 0.0089, 0.5, 0.4908], ["O", 0.008, 0.8668, 0.903], ["Be", 0.5304, 0.8698, 0.7279], ["Be", 0.6328, 0.2686, 0.8331], ["Hf", 0.1985, 0.649, 0.6373], ["Be", 0.982, 0.7181, 0.6857], ["N", 0.5773, 0.7798, 0.956], ["O", 0.6103, 0.7361, 0.6371], ["Be", 0.9084, 0.4377, 0.5192], ["Hf", 0.9017, 0.0026, 0.9314], ["O", 0.7971, 0.7082, 0.874], ["Hf", 0.0703, 0.5024, 0.7523], ["Be", 0.1526, 0.7423, 0.5318], ["Hf", 0.1121, 0.9161, 0.6057], ["Be", 0.1297, 0.2846, 0.7238], ["N", 0.8895, 0.4811, 0.6299], ["O", 0.7215, 0.6113, 0.7948], ["O", 0.0887, 0.1132, 0.8781], ["N", 0.026, 0.0008, 0.5556], ["O", 0.5122, 0.1739, 0.9611], ["Be", 0.2384, 0.3752, 0.5876], ["Hf", 0.8724, 0.5463, 0.8382], ["Be", 0.905, 0.955, 0.6836], ["O", 0.7918, 0.7762, 0.5813], ["Hf", 0.0702, 0.1875, 0.541], ["O", 0.1916, 0.2508, 0.6798], ["Hf", 0.5473, 0.9633, 0.9356], ["O", 0.3977, 0.3948, 0.4721], ["Hf", 0.5855, 0.4982, 0.8195], ["N", 0.3651, 0.1558, 0.7341], ["O", 0.0385, 0.9843, 0.6599], ["Be", 0.442, 0.1963, 0.9187], ["N", 0.0312, 0.7241, 0.6363], ["O", 0.0858, 0.1057, 0.4581], ["N", 0.267, 0.7588, 0.4992], ["O", 0.2252, 0.3946, 0.7505], ["O", 0.5962, 0.5407, 0.4725], ["N", 0.3952, 0.9136, 0.9757], ["O", 0.7189, 0.0243, 0.9589], ["O", 0.8551, 0.1908, 0.7849], ["N", 0.8859, 0.2325, 0.6291], ["Hf", 0.8823, 0.8859, 0.5283], ["Be", 0.0628, 0.7263, 0.9133], ["Hf", 0.8282, 0.4552, 0.6929], ["O", 0.4982, 0.359, 0.7135], ["O", 0.5398, 0.9758, 0.7668], ["O", 0.0101, 0.7342, 0.5418], ["O", 0.3877, 0.3681, 0.9904], ["O", 0.3003, 0.8033, 0.6564], ["N", 0.0636, 0.9263, 0.8177], ["Be", 0.6669, 0.0767, 0.5041], ["O", 0.8672, 0.0768, 0.7161], ["O", 0.5352, 0.7857, 0.5121], ["Be", 0.2748, 0.1554, 0.6139], ["O", 0.7183, 0.1915, 0.4836], ["O", 0.5684, 0.8754, 0.8754], ["Be", 0.3788, 0.9202, 0.635], ["O", 0.925, 0.3097, 0.5435], ["O", 0.5879, 0.3338, 0.5875], ["Be", 0.328, 0.3513, 0.5131], ["O", 0.6652, 0.8213, 0.719], ["O", 0.37, 0.3022, 0.9026], ["O", 0.27, 0.234, 0.8192], ["O", 0.9419, 0.6059, 0.7168], ["Be", 0.655, 0.721, 0.6826], ["O", 0.0474, 0.684, 0.9626], ["N", 0.1184, 0.3251, 0.9138], ["O", 0.861, 0.3675, 0.452], ["N", 0.9986, 0.366, 0.7107], ["O", 0.5398, 0.5834, 0.8723], ["Be", 0.3715, 0.3164, 0.8527], ["O", 0.6285, 0.1461, 0.7177]]}, "structure_after_r2scan": {"lattice_angstrom": [[10.88, 0.0, 0.0], [0.0, 10.88, 0.0], [0.0, 0.0, 30.917]], "sites_fractional": [["Si", 0.0033, 0.0023, 0.4309], ["Si", 0.2006, 0.2107, 0.4502], ["Si", 0.9727, 0.4703, 0.4418], ["Si", 0.3033, 0.7955, 0.4479], ["Si", 0.4763, 0.9565, 0.4379], ["Si", 0.7622, 0.2582, 0.4401], ["Si", 0.4899, 0.4778, 0.4436], ["Si", 0.8014, 0.7978, 0.4424], ["Si", 0.1236, 0.3664, 0.3995], ["Si", 0.3665, 0.1189, 0.4027], ["Si", 0.1433, 0.8688, 0.3965], ["Si", 0.3776, 0.6274, 0.4005], ["Si", 0.6191, 0.3671, 0.3953], ["Si", 0.871, 0.1285, 0.3909], ["Si", 0.6316, 0.8688, 0.3945], ["Si", 0.8792, 0.6288, 0.3989], ["Si", 0.0017, 0.2531, 0.3511], ["Si", 0.2529, 0.0017, 0.3523], ["Si", 0.0057, 0.749, 0.3539], ["Si", 0.2496, 0.5002, 0.356], ["Si", 0.4918, 0.2423, 0.3543], ["Si", 0.7465, 0.9992, 0.3509], ["Si", 0.5013, 0.7443, 0.3527], ["Si", 0.7481, 0.5018, 0.3544], ["Si", 0.125, 0.125, 0.3079], ["Si", 0.375, 0.375, 0.3079], ["Si", 0.125, 0.625, 0.3079], ["Si", 0.375, 0.875, 0.3079], ["Si", 0.625, 0.125, 0.3079], ["Si", 0.875, 0.375, 0.3079], ["Si", 0.625, 0.625, 0.3079], ["Si", 0.875, 0.875, 0.3079], ["Si", 0.0, 0.0, 0.2639], ["Si", 0.25, 0.25, 0.2639], ["Si", 0.0, 0.5, 0.2639], ["Si", 0.25, 0.75, 0.2639], ["Si", 0.5, 0.0, 0.2639], ["Si", 0.75, 0.25, 0.2639], ["Si", 0.5, 0.5, 0.2639], ["Si", 0.75, 0.75, 0.2639], ["Si", 0.125, 0.375, 0.2199], ["Si", 0.375, 0.125, 0.2199], ["Si", 0.125, 0.875, 0.2199], ["Si", 0.375, 0.625, 0.2199], ["Si", 0.625, 0.375, 0.2199], ["Si", 0.875, 0.125, 0.2199], ["Si", 0.625, 0.875, 0.2199], ["Si", 0.875, 0.625, 0.2199], ["Si", 0.0, 0.25, 0.176], ["Si", 0.25, 0.0, 0.176], ["Si", 0.0, 0.75, 0.176], ["Si", 0.25, 0.5, 0.176], ["Si", 0.5, 0.25, 0.176], ["Si", 0.75, 0.0, 0.176], ["Si", 0.5, 0.75, 0.176], ["Si", 0.75, 0.5, 0.176], ["Si", 0.125, 0.125, 0.132], ["Si", 0.375, 0.375, 0.132], ["Si", 0.125, 0.625, 0.132], ["Si", 0.375, 0.875, 0.132], ["Si", 0.625, 0.125, 0.132], ["Si", 0.875, 0.375, 0.132], ["Si", 0.625, 0.625, 0.132], ["Si", 0.875, 0.875, 0.132], ["Si", 0.0036, 0.0017, 0.0867], ["Si", 0.2445, 0.2535, 0.0888], ["Si", 1.0, 0.4994, 0.0859], ["Si", 0.2488, 0.7523, 0.0857], ["Si", 0.4966, 0.0048, 0.0901], ["Si", 0.7448, 0.2536, 0.089], ["Si", 0.5031, 0.5034, 0.0845], ["Si", 0.749, 0.7475, 0.0892], ["Si", 0.1203, 0.367, 0.0397], ["Si", 0.3652, 0.1247, 0.0474], ["Si", 0.1316, 0.8833, 0.0396], ["Si", 0.3758, 0.6326, 0.0389], ["Si", 0.6324, 0.3749, 0.0398], ["Si", 0.8648, 0.1258, 0.0468], ["Si", 0.6156, 0.872, 0.0492], ["Si", 0.8703, 0.6259, 0.0431], ["Si", 0.9608, 0.2606, 0.9979], ["Si", 0.2684, 0.0055, 0.993], ["Si", 0.9829, 0.7696, 0.0021], ["Si", 0.2809, 0.4723, 0.9992], ["Si", 0.4796, 0.2562, 0.0052], ["Si", 0.7661, 0.9671, 0.0076], ["Si", 0.4761, 0.7949, 0.9982], ["Si", 0.7746, 0.4849, 0.9942], ["O", 0.264, 0.0093, 0.616], ["O", 0.2108, 0.0749, 0.9503], ["O", 0.4627, 0.0867, 0.8894], ["O", 0.7156, 0.5505, 0.9512], ["Hf", 0.232, 0.0642, 0.7693], ["Hf", 0.1639, 0.9439, 0.8671], ["Hf", 0.1481, 0.6004, 0.8451], ["N", 0.2006, 0.9158, 0.7306], ["O", 0.1578, 0.4745, 0.612], ["Be", 0.4827, 0.0714, 0.7205], ["N", 0.2165, 0.2536, 0.5019], ["O", 0.1845, 0.7532, 0.8811], ["N", 0.7383, 0.3859, 0.8325], ["Hf", 0.1121, 0.2994, 0.8481], ["O", 0.984, 0.1599, 0.957], ["O", 0.3518, 0.3952, 0.5607], ["Be", 0.3299, 0.8666, 0.7028], ["N", 0.7113, 0.9773, 0.5414], ["Hf", 0.7968, 0.7261, 0.7509], ["O", 0.4631, 0.8877, 0.5941], ["Hf", 0.7519, 0.1401, 0.6603], ["N", 0.4956, 0.3214, 0.8214], ["O", 0.2415, 0.4512, 0.859], ["Hf", 0.7231, 0.0585, 0.7669], ["N", 0.8813, 0.8806, 0.9834], ["Hf", 0.0405, 0.4852, 0.9422], ["O", 0.7796, 0.8943, 0.7903], ["Hf", 0.3304, 0.6243, 0.7408], ["Hf", 0.0419, 0.3261, 0.6397], ["Be", 0.4756, 0.4482, 0.5836], ["Hf", 0.8818, 0.8552, 0.8441], ["N", 0.7499, 0.7679, 0.4922], ["Be", 0.523, 0.2163, 0.6111], ["O", 0.4832, 0.5044, 0.6392], ["O", 0.1998, 0.5828, 0.6973], ["Be", 0.9438, 0.1647, 0.7466], ["Be", 0.795, 0.3227, 0.788], ["O", 0.7206, 0.6121, 0.701], ["N", 0.0007, 0.5849, 0.8887], ["O", 0.2174, 0.7544, 0.5792], ["O", 0.8112, 0.9956, 0.8772], ["O", 0.4477, 0.9574, 0.6883], ["O", 0.3924, 0.2093, 0.6356], ["O", 0.6133, 0.103, 0.6189], ["O", 0.4398, 0.5199, 0.7744], ["Be", 0.5368, 0.6233, 0.6183], ["O", 0.0855, 0.1683, 0.7549], ["N", 0.1604, 0.2398, 0.5919], ["O", 0.7835, 0.9578, 0.6491], ["Hf", 0.6528, 0.6267, 0.5226], ["O", 0.6404, 0.1259, 0.8215], ["Hf", 0.9051, 0.6394, 0.5875], ["O", 0.6756, 0.3427, 0.6663], ["Hf", 0.3996, 0.7551, 0.5513], ["O", 0.7361, 0.3643, 0.7444], ["N", 0.5038, 0.6029, 0.5669], ["O", 0.5651, 0.9985, 0.4791], ["Hf", 0.6445, 0.6738, 0.911], ["N", 0.9549, 0.8375, 0.7166], ["Be", 0.6307, 0.3012, 0.7169], ["Hf", 0.7815, 0.3605, 0.5883], ["N", 0.8966, 0.3941, 0.9768], ["N", 0.9431, 0.6974, 0.8028], ["Hf", 0.6525, 0.9135, 0.6022], ["Be", 0.0824, 0.9213, 0.6991], ["Be", 0.1134, 0.174, 0.9275], ["N", 0.8007, 0.5181, 0.5463], ["N", 0.0175, 0.4419, 0.8128], ["Be", 0.5397, 0.4108, 0.6688], ["O", 0.4155, 0.777, 0.7348], ["Be", 0.6376, 0.8807, 0.505], ["Hf", 0.5016, 0.9981, 0.8341], ["N", 0.9071, 0.9102, 0.4593], ["O", 0.3125, 0.9796, 0.8254], ["Hf", 0.3874, 0.3255, 0.7654], ["Be", 0.3238, 0.2091, 0.6814], ["Be", 0.2567, 0.3967, 0.9101], ["N", 0.1899, 0.6503, 0.7818], ["Hf", 0.0765, 0.8039, 0.7692], ["O", 0.2356, 0.5039, 0.9492], ["O", 0.0088, 0.5031, 0.4907], ["O", 0.0028, 0.87, 0.9028], ["Be", 0.5245, 0.8729, 0.7277], ["Be", 0.6334, 0.2685, 0.8326], ["Hf", 0.1945, 0.646, 0.6363], ["Be", 0.9754, 0.7174, 0.6853], ["N", 0.5723, 0.7848, 0.955], ["O", 0.6056, 0.7353, 0.6371], ["Be", 0.9099, 0.4403, 0.5193], ["Hf", 0.8986, 0.0061, 0.9313], ["O", 0.7901, 0.7117, 0.8738], ["Hf", 0.0687, 0.4972, 0.7499], ["Be", 0.1506, 0.7415, 0.5319], ["Hf", 0.1084, 0.9139, 0.605], ["Be", 0.1254, 0.2806, 0.7218], ["N", 0.8854, 0.4785, 0.6287], ["O", 0.7162, 0.6116, 0.794], ["O", 0.0898, 0.1154, 0.8787], ["N", 0.0244, 0.9996, 0.5547], ["O", 0.506, 0.1737, 0.9613], ["Be", 0.234, 0.3739, 0.5863], ["Hf", 0.8662, 0.5488, 0.8378], ["Be", 0.8993, 0.9543, 0.6824], ["O", 0.7874, 0.7755, 0.5809], ["Hf", 0.0685, 0.1862, 0.5394], ["O", 0.186, 0.2469, 0.6778], ["Hf", 0.5439, 0.9687, 0.9354], ["O", 0.3976, 0.3989, 0.4722], ["Hf", 0.581, 0.4973, 0.8184], ["N", 0.3602, 0.1571, 0.733], ["O", 0.032, 0.9822, 0.6586], ["Be", 0.4334, 0.1973, 0.9193], ["N", 0.0279, 0.7227, 0.6364], ["O", 0.0845, 0.1058, 0.4587], ["N", 0.2649, 0.7598, 0.4992], ["O", 0.2182, 0.3866, 0.7491], ["O", 0.5975, 0.5432, 0.4715], ["N", 0.3925, 0.9182, 0.9768], ["O", 0.7159, 0.0257, 0.9594], ["O", 0.8521, 0.1909, 0.7842], ["N", 0.8801, 0.23, 0.6267], ["Hf", 0.8808, 0.8861, 0.5284], ["Be", 0.0558, 0.7292, 0.9125], ["Hf", 0.8256, 0.4569, 0.6918], ["O", 0.4967, 0.3621, 0.7135], ["O", 0.5346, 0.9794, 0.7661], ["O", 0.0085, 0.735, 0.5424], ["O", 0.3847, 0.367, 0.9908], ["O", 0.2972, 0.8, 0.6571], ["N", 0.0576, 0.9294, 0.8164], ["Be", 0.6654, 0.0777, 0.5041], ["O", 0.8627, 0.0768, 0.715], ["O", 0.5337, 0.7884, 0.5128], ["Be", 0.2706, 0.153, 0.613], ["O", 0.7173, 0.1937, 0.4838], ["O", 0.5642, 0.8774, 0.8747], ["Be", 0.3744, 0.9186, 0.6349], ["O", 0.9264, 0.312, 0.5428], ["O", 0.5845, 0.3326, 0.5868], ["Be", 0.3274, 0.3523, 0.5127], ["O", 0.6579, 0.8225, 0.719], ["O", 0.3638, 0.3032, 0.9012], ["O", 0.2696, 0.2366, 0.8196], ["O", 0.9408, 0.6052, 0.7171], ["Be", 0.6519, 0.7234, 0.6823], ["O", 0.0472, 0.6883, 0.9623], ["N", 0.1111, 0.3291, 0.9134], ["O", 0.8607, 0.3686, 0.4513], ["N", 0.9938, 0.3629, 0.709], ["O", 0.5396, 0.5801, 0.8717], ["Be", 0.3753, 0.2978, 0.8513], ["O", 0.6231, 0.1484, 0.7172]]}, "definitions": "The barrier for holes is the channel's valence edge less the insulator's, and that for electrons is the insulator's conduction edge less the channel's. By our own rule, the glass's valence edge passes over one filled level for every 20 anions, which in oxides usually puts it 0.2 to 0.7 eV under the highest, and with nitrogen can put it further. Its conduction edge passes over up to as many empty levels that are spread over fewer than ten atoms.", "run_times": ["r²SCAN and HSE06 on the channel's crystal in our DFT code (8 atoms): 26 s on 16 vCPUs (Intel Xeon).", "melt, quench and vibrations of the glass with PET-MAD, 6 runs (120 atoms): 2,384 to 2,789 s each on 4 vCPUs (AMD EPYC).", "r²SCAN relaxation of the glass in our DFT code, 6 runs (120 atoms): 161 to 2,088 s each on 16 vCPUs (AMD EPYC, Intel Xeon).", "levels of the glass in our DFT code, once with HSE06 and twice with dielectric-dependent PBE0, 6 runs (120 atoms): 482 to 999 s each on 16 vCPUs (AMD EPYC, Intel Xeon).", "melt and quench of the insulator on the channel with PET-MAD, 10 runs (240 atoms): 552 to 3,649 s each on 16 vCPUs (AMD EPYC, Intel Xeon).", "r²SCAN relaxation of the stack in our DFT code, 10 runs (240 atoms): 148 to 358 s each on 16 vCPUs (AMD EPYC, Intel Xeon)."]}